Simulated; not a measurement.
{"material": "A free film of tetragonal (P4₂/nmc) ZrO2 with (101) faces, 5 layers of cations thick, at its crystal's own lattice, bare", "series": ["A free film of a compound in the phase tetragonal (P4₂/nmc) with (101) faces, 5 layers of cations thick, at its crystal's own lattice, bare. What changes is the compound.", "A free film of ZrO2 with faces that come from the fluorite cube's {111}, 5 layers of cations thick, at its crystal's own lattice, bare. What changes is the phase and its face.", "A free film of ZrO2, about 1.5 nm thick, at its crystal's own lattice, bare. What changes is the phase and its face.", "A free film of tetragonal (P4₂/nmc) ZrO2 with (101) faces, at its crystal's own lattice, bare. What changes is the thickness.", "A free film of tetragonal (P4₂/nmc) ZrO2 with (101) faces, 5 layers of cations thick, bare. What changes is the strain.", "A free film of tetragonal (P4₂/nmc) ZrO2 with (101) faces, 5 layers of cations thick, at its crystal's own lattice, with both faces ended alike. What changes is the ending.", "A free film of tetragonal (P4₂/nmc) ZrO2 with (101) faces, 5 layers of cations thick, at its crystal's own lattice, bare. What changes is the cell, in which a larger one allows more reconstructions."], "method": "Plane-wave PAW DFT in VASP 6.6.1, with static nuclei and a 600 eV cutoff, on a neutral periodic film of Zr20O40 with 14 Å of vacuum and a dipole correction. It was cut from the crystal's r²SCAN+rVV10 structure (indexed on a cell of 3.595, 3.595 and 5.204 Å at 90.0°, 90.0° and 90.0°), with a face of 7.189 × 7.275 Å at 60.4°. Energies are on a 1×2 k-mesh that is shifted off Γ. Levels are on a 2×2 one with Γ, which can miss a band's edge, and so are HSE06's energies, as differences from r²SCAN+rVV10's. One-shot HSE06 is HSE06's energy and levels on r²SCAN+rVV10's orbitals, without self-consistency. There is no vibrational energy, substrate or electrode. The learned potential PET-MAD, with an electrostatic term of ours, relaxed 262 arrangements of a face on 1 cut between the layers of cations, with the inside held, and then 14 whole films. It also relaxed 7 starts made from the forms that like films take at another thickness or strain, in a smaller cell or in a like compound. With steps from PET-MAD, r²SCAN+rVV10 relaxed 2 structures, and this is the lowest that keeps the phase. The others ended +0.00 eV from it. No larger cell was searched, and no other phase unless this film or a like one fell into it. Every atom was free, with no symmetry. The other functionals' values are single points on that structure and on its crystal's. By our own marks, a film keeps its phase if at most a twentieth of its middle layers' bonds break, as few are new, and as vectors they lie within 0.3 Å of the crystal's on average, and keep 40% of the differences between their lengths. A bond that moves by over 1.2 Å counts as broken.", "known_errors": ["r²SCAN+rVV10's bare surface energies, as means over Wulff shapes, against 17 measured on oxides, nearly all by calorimetry on powders: 28% off on average (our mark is 25%), and 7 are too large in size; the changes between them are 79% off (mark 50%), and 37 of 49 go the right way. This missed our marks. The measurements disagree too: monoclinic ZrO2 has 3.45 J/m² by its heat of solution (Radha et al., 2009), and 1.93 by that of adsorbing water (Drazin and Castro, 2015).", "r²SCAN+rVV10's shifts of the outer atoms, against 18 from diffraction on TiO2, Al2O3, MgO and ZnO: 64% off on average (our mark is 40%), and 12 are too large in size; 16 of 18 have the right sign. This missed our marks.", "The crystals' ionisation energies in HSE06, one-shot or self-consistent, against 9 from photoemission on oxides and GaN: 7% off on average (our mark is 10%), and 3 are too large in size; the changes between them are 71% off (mark 50%), and 24 of 27 go the right way. This missed our marks.", "A search with twice the effort, from another seed, found a lower form, by over 0.02 J/m², in 0 of 40 bare films that keep their phase. The largest gain was 0.00 J/m², or 0% of their mean surface energy.", "The records give the forms so found, but a film with no such start may have missed as much.", "In PBEsol, Quantum ESPRESSO's energies for each area differ from VASP's by 1.1% on average, in 82 of our bare films.", "On average over the 319 of our bare ZrO2 films that had both, one-shot HSE06 differs from self-consistent HSE06 by 0.2% in the energy for each area, +0.05 eV (+0.6%) in the ionisation energy and +0.12 eV (+2.4%) in the gap."], "thickness_at_the_crystal's_density_nm": 1.48, "r²SCAN+rVV10_phase": "Of the 64 bonds that its middle has as cut, it has broken 0, and it has made 0 new. As vectors they lie 0.04 Å from the crystal's, and have 91% of the differences between their lengths. The coordination there is 6.9. So it keeps its phase.", "energies": {"about": "The film's energy over that of its crystal, for the area of its two faces, so it's their mean.", "surface_energy_J_per_m2": {"r²SCAN+rVV10": 1.461, "r²SCAN": 1.239, "PBEsol": 1.191, "LDA": 1.411, "one-shot HSE06": 1.16, "spread_as_percent_of_the_main_value": 21}, "the_compound's_usual_phase": "monoclinic (P2₁/c)", "the_film's_energy_over_that_phase's_crystal_meV_per_cation": {"r²SCAN+rVV10": 475.5, "r²SCAN": 431.3, "PBEsol": 416.7, "LDA": 455.2, "one-shot HSE06": 425.8}, "its_own_crystal's_part_of_that_meV_per_cation": {"r²SCAN+rVV10": 60.9, "r²SCAN": 79.8, "PBEsol": 78.7, "LDA": 54.7, "one-shot HSE06": 96.6}}, "r²SCAN+rVV10_stress": {"about": "The film's stress beyond its crystal's, as the mean of its two faces. It's positive where a face would shrink, and x is along the cell's first axis.", "surface_stress_N_per_m": {"xx": 5.31, "yy": 4.46, "xy": 0.35}}, "levels_eV": {"the_top's_vacuum_over_the_bottom's": {"r²SCAN+rVV10": 0.0, "r²SCAN": 0.0, "PBEsol": 0.0, "LDA": 0.0}, "about_the_edges": "Against the vacuum beside each face. The film's own edges are its last filled and first empty levels, wherever in the film they lie. The crystal's edges are those of the bulk, placed by the mean potential at the middle layers' cations, so they leave out surface states and confinement.", "the_film's_own_edges": {"r²SCAN+rVV10": {"top": {"ionisation_energy": 7.15, "electron_affinity": 2.92}, "bottom": {"ionisation_energy": 7.15, "electron_affinity": 2.92}, "gap": 4.22}, "one-shot HSE06": {"top": {"ionisation_energy": 7.89, "electron_affinity": 2.44}, "bottom": {"ionisation_energy": 7.89, "electron_affinity": 2.44}, "gap": 5.45}}, "the_crystal's_edges": {"r²SCAN+rVV10": {"top": {"ionisation_energy": 7.58, "electron_affinity": 3.0}, "bottom": {"ionisation_energy": 7.58, "electron_affinity": 2.99}, "gap": 4.59}, "one-shot HSE06": {"top": {"ionisation_energy": 8.3, "electron_affinity": 2.51}, "bottom": {"ionisation_energy": 8.3, "electron_affinity": 2.51}, "gap": 5.79}}}, "r²SCAN+rVV10_structure": {"about": "Coordinations are Hoppe's effective ones, with their weighted bond lengths. An anion's charge is Bader's, with its hydrogens'. A face's anions are those down to 1.2 Å under its outer layer of cations.", "space_group_within_0.05_A": "P-1", "its_cut_leaves_two_like_faces": true, "the_crystal": {"coordination": 6.7, "bond_A": 2.156, "bader_charge_e": 2.69, "anions": ["8 O on 4 cations at 2.23 Å, -1.34 e"]}, "layers_of_cations_from_the_top": {"coordination": [6.0, 6.9, 6.9, 6.9, 6.0], "bond_A": [2.161, 2.162, 2.164, 2.162, 2.16], "bader_charge_e": [2.67, 2.69, 2.69, 2.69, 2.67]}, "spacings_between_them_A": [2.905, 2.947, 2.947, 2.905], "their_changes_from_the_crystal's_percent": [-1.8, -0.3, -0.3, -1.8], "each_face's_anions_and_any_foreign_ones_inside": {"top": ["4 O on 3 cations at 2.24 Å, -1.34 e", "4 O on 4 cations at 2.21 Å, -1.34 e"], "bottom": ["4 O on 3 cations at 2.24 Å, -1.34 e", "4 O on 4 cations at 2.21 Å, -1.34 e"]}, "cell_A": [[7.189, 0.0, 0.0], [3.595, 6.325, 0.0], [0.0, 0.0, 27.5]], "fractional_positions": {"O": "0.9378 0.6157 0.7448; 0.4379 0.6157 0.7447; 0.9685 0.0629 0.7375; 0.4685 0.0630 0.7375; 0.6075 0.2879 0.6901; 0.1075 0.2879 0.6901; 0.1353 0.7256 0.6810; 0.6353 0.7257 0.6810; 0.2750 0.9476 0.6391; 0.7750 0.9476 0.6391; 0.3070 0.3883 0.6300; 0.8070 0.3883 0.6300; 0.9437 0.6134 0.5851; 0.4437 0.6134 0.5851; 0.4731 0.0529 0.5755; 0.9731 0.0529 0.5755; 0.6114 0.2773 0.5321; 0.1114 0.2773 0.5321; 0.6435 0.7136 0.5216; 0.1435 0.7136 0.5216; 0.2796 0.9409 0.4784; 0.7796 0.9409 0.4784; 0.3118 0.3771 0.4680; 0.8118 0.3771 0.4680; 0.9502 0.6016 0.4246; 0.4502 0.6016 0.4246; 0.4793 0.0410 0.4149; 0.9793 0.0410 0.4149; 0.6158 0.2661 0.3701; 0.1158 0.2662 0.3701; 0.6486 0.7068 0.3610; 0.1487 0.7068 0.3610; 0.7886 0.9288 0.3191; 0.2886 0.9289 0.3191; 0.8152 0.3665 0.3100; 0.3153 0.3665 0.3100; 0.9546 0.5914 0.2625; 0.4546 0.5915 0.2625; 0.9870 0.0386 0.2552; 0.4871 0.0386 0.2552", "Zr": "0.2925 0.9133 0.7151; 0.7925 0.9133 0.7151; 0.2893 0.4289 0.7106; 0.7892 0.4291 0.7106; 0.6282 0.2461 0.6084; 0.1282 0.2462 0.6084; 0.1237 0.7534 0.6061; 0.6238 0.7534 0.6061; 0.4632 0.5744 0.5007; 0.9632 0.5744 0.5007; 0.4601 0.0800 0.4994; 0.9601 0.0800 0.4994; 0.7993 0.9011 0.3940; 0.2993 0.9011 0.3940; 0.7947 0.4083 0.3917; 0.2947 0.4083 0.3917; 0.1325 0.2256 0.2894; 0.6326 0.2255 0.2894; 0.1309 0.7412 0.2850; 0.6309 0.7412 0.2850"}}, "run_times": ["a crystal's r²SCAN+rVV10 relaxation in VASP, with steps from PET-MAD, 2 runs (12 atoms): 274 to 305 s each on 16 vCPUs (AMD EPYC).", "a search of the faces with the learned potential PET-MAD, 2 runs (60 atoms): 182 to 395 s each on 16 vCPUs (AMD EPYC, Intel Xeon).", "a film's r²SCAN+rVV10 relaxation in VASP, with steps from PET-MAD, 2 runs (60 atoms): 1,283 to 1,482 s each on 16 vCPUs (AMD EPYC).", "relaxations with the learned potential PET-MAD, 2 runs (60 atoms): 54 to 81 s each on 8 vCPUs (AMD EPYC, Intel Xeon).", "a film's single points in VASP, in r²SCAN+rVV10, r²SCAN, PBEsol and the LDA, with Bader's charges by critic2 (60 atoms): 1,473 s on 16 vCPUs (AMD EPYC).", "a film's one-shot HSE06 single point in VASP, after one in r²SCAN+rVV10 (60 atoms): 1,284 s on 16 vCPUs (AMD EPYC).", "a crystal's single points in VASP, in r²SCAN+rVV10, r²SCAN, PBEsol and the LDA, with Bader's charges by critic2 (12 atoms): 263 s on 8 vCPUs (AMD EPYC).", "a crystal's one-shot HSE06 single point in VASP, after one in r²SCAN+rVV10, 3 runs (12 atoms): 183 to 312 s each on 8 vCPUs (AMD EPYC).", "a crystal's single points in VASP, in r²SCAN+rVV10, r²SCAN, PBEsol and the LDA, with Bader's charges by critic2, 2 runs (12 atoms): 155 to 179 s each on 16 vCPUs (AMD EPYC)."]}